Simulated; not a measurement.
{"formula": "LaPtSi3", "space_group": "I4mm", "property": "optical response and colour of a metal", "method": {"name": "r²SCAN", "program": "dft", "known_error": "In our tests on 21 metals, its reflectance near 633 nm missed the measured one by 4 percentage points in the median, but by 19 to 28 in copper, TiN and AuAl₂, and in an earlier test by 38 in VN."}, "notes": ["The spectrum is that of independent particles, without local fields or spin–orbit coupling. The free electrons' damping isn't calculated, but taken as 0.1 eV. The transitions between bands are smeared by 0.1 eV, and their lifetimes, which would smooth peaks and dips, are left out.", "A reflectance is a flat surface's at normal incidence, and the colour is that of its mirror reflection in daylight. They and ε are means over polarisations. The film is free-standing and has that mean ε, and the sunlight is AM1.5G. The sphere is far smaller than the wavelength, and a value for a range is a mean over photon energy.", "r²SCAN misplaces the f levels of La, so the transitions from or to them are unreliable.", "The lowest plasmon is taken as the first energy at which ε₁ rises through zero with an ε₂ under 2, or under 5 if that zero is sharp. The strongest peak of energy loss can lie far higher. Over 8 eV ε₁ often grazes zero, so the plasmon can be many eV wide, and another zero could have counted. Its energy hasn't been tested against measurement."], "values": {"unscreened_plasma_energy_of_free_electrons_eV": 4.52, "least_unscreened_plasma_energy_over_polarisations_eV": 2.84, "polarisation_of_plasmon_and_onset": "across c", "lowest_plasmon_eV": 16.12, "interband_onset_eV": null, "reflectance_percent": {"450 nm": 53, "550 nm": 53, "633 nm": 52, "650 nm": 52}, "permittivity_at_633_nm": {"ε1": 6.0, "ε2": 22}, "interband_ε2": {"0.5 eV": 45, "0.75 eV": 29, "1 eV": 22, "1.25 eV": 20, "1.5 eV": 23, "2 eV": 22, "3 eV": 20, "5 eV": 8.6}, "colour_CIELAB": {"L*": 78, "a*": -1, "b*": 0, "C*": 1}, "sunlight_absorbed_by_an_opaque_piece_percent": 45, "daylight_through_a_10_nm_film_percent": 20, "width_of_hyperbolic_range_eV": 0.0, "absorption_of_a_small_sphere_in_water_um2_per_um3": {"400 to 700 nm": 11, "700 to 1350 nm": 5.1}, "mean_interband_ε2_from_800_to_2500_nm": 27}, "structure": {"cell": {"a": 4.357, "c": 9.681}, "sites": [["La", "2a", 0, 0, 0], ["Pt", "2a", 0, 0, 0.3495], ["Si", "2a", 0, 0, 0.6014], ["Si", "4b", 0, 0.5, 0.2383]], "relaxed_in": "r²SCAN", "starting_structure": "a calculated one from the Alexandria database"}, "ground_state": {"method": "r²SCAN", "program": "dft", "energy_above_hull_meV_per_atom": 0, "magnetic_order": "none"}, "notes_on_the_results": {"notes": ["The free electrons' plasma energy is 4.52 eV (5.2 across c and 2.8 along c). The plasmon is given for light polarised across c, where the crystal conducts best. That polarisation's ε₁ first rises through zero at 1.17 eV, but with an ε₂ of 20 that is too damped to count as a plasmon. The lowest zero that is sharp, or has little loss, is the plasmon at 16.12 eV.", "Up to 8 eV, the mean ε₂ of the transitions between bands has a local peak of 50 at 0.6 eV. For light polarised across c, the ε₂ of the transitions between bands is already over 1 at 0.3 eV, the lowest energy that is looked at, so no onset is given. A clear window, in which it stays under 1 just above the plasmon, is looked for only where the plasmon lies under 5 eV.", "At 633 nm, depending on the polarisation, it reflects 55% across c and 47% along c, a contrast of 8 points.", "The absorption of a small sphere of it in water has no strong, clear peak between 0.5 and 5 eV, but rises to 65 μm² per μm³ by 5 eV. The sphere's plasmon needs ε₁ near −3.5 and a small ε₂.", "From 2.75 eV to 3.74 eV, ε₁ is negative for one polarisation and positive for another, and that is the widest of several such stretches. But to count as hyperbolic it has to be larger in size than ε₂ in both, and no such range is 0.05 eV wide. Within that stretch it comes nearest at 3.17 eV, where ε is −2.8 + 19i across c and 2.5 + 18i along c."]}, "run_times": {"this_property": ["r²SCAN single point with independent-particle optics (5 atoms, 600 k-points, 45 empty bands, k·p interpolation between the k-points): 5.3 min on 4 vCPUs (AMD EPYC)."]}}